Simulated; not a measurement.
{"formula": "Mn(CO3)(O2)", "space_group": "P1", "property": "band gap", "method": {"name": "HSE06, without phonons or spin–orbit coupling", "program": "dft", "known_error": "In our tests on 44 magnetic insulators of 3d metals, HSE06 missed the measured gap, mostly an edge of absorption, by 0.7 eV on average, and was usually too wide."}, "notes": ["Those differ slightly, which adds to the error of any difference between the runs, and can by itself fail a check.", "The least direct gap is taken within one spin.", "Coordinates of k are in the reciprocal axes of the conventional cell.", "The remaining notes are on the crystal's structure and ground state.", "r²SCAN+U+rVV10 can choose the wrong magnetic order, or give one to a crystal that really has none."], "caution": "The crystal's structure or ground state is in some doubt; see the notes after the results.", "values": {"band_gap_eV": 2.15, "gap_type": "indirect", "valence_top_at": "Γ", "conduction_bottom_at": "zone-boundary point k = (0, 0.5, 0.5)", "least_direct_gap_eV": 2.33, "least_direct_gap_at": "Γ", "sizes_of_the_largest_moments_within_atomic_spheres_μB": {"Mn": 4.12, "O": 0.58}}, "structure": {"cell": {"a": 3.33, "b": 4.645, "c": 5.649, "alpha": 79.46, "beta": 98.73, "gamma": 92.14}, "sites": [["Mn", "1a", 0, 0, 0], ["C", "1a", 0.5703, 0.5589, 0.9244], ["O", "1a", 0.1242, 0.0443, 0.3727], ["O", "1a", 0.0043, 0.2453, 0.4553], ["O", "1a", 0.4701, 0.6811, 0.0958], ["O", "1a", 0.4979, 0.2808, 0.928], ["O", "1a", 0.7647, 0.7059, 0.7669]], "relaxed_in": "r²SCAN+U+rVV10 (U = 1.7 eV on Mn)", "starting_structure": "a calculated one from the Alexandria database"}, "ground_state": {"method": "r²SCAN+U+rVV10", "program": "dft", "energy_above_hull_meV_per_atom": 194, "band_gap_eV": 1.05, "magnetic_order": "ferrimagnetic"}, "notes_on_the_results": {"notes": ["Both edges belong to the majority spin.", "The remaining notes are on the crystal's structure and ground state.", "The crystal's relaxation moved far from the starting structure.", "The crystal holds O₂ or O₃ units that are hardly reduced. They gain from oxygen's fitted energy without having reacted, so it looks more stable than it is."]}, "run_times": {"this_property": ["HSE06 single point with band energies (7 atoms, 96 k-points, bands at 5 k-points, spin-polarised): 28 s on 16 vCPUs (Intel Xeon).", "PBEsol+U single point (7 atoms, 36 k-points, spin-polarised): 4 s on 4 vCPUs (Intel Xeon).", "PBEsol+U single point (7 atoms, 36 k-points, spin-polarised): 4 s on 16 vCPUs (Intel Xeon).", "HSE06 single point with band energies, 2 runs (7 atoms, 96 k-points, bands at 5 k-points, spin-polarised): 3.5 to 4.2 min each on 16 vCPUs (Intel Xeon).", "PBEsol+U search for the lowest filling of the orbitals (7 atoms, 36 k-points, spin-polarised, light settings): 5 s on 4 vCPUs (Intel Xeon).", "Together these used 2.2 vCPU-hours."]}}